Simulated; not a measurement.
{"material": "P-3m1 Co₂AlSi₂(11-20) on P2₁/m Pt₆Si₅(001)", "family": "joints between two conductors", "design": {"substrate": "Pt6Si5", "film": "Co2AlSi2", "fit": 1}, "method": "One abrupt interface between two stoichiometric slabs in vacuum, at 0 K, with the film strained to the substrate. Indices are on the axes of each space group's standard setting. Each crystal was relaxed beforehand in r²SCAN+rVV10 in VASP. The learned potential PET-MAD ranked its faces and endings, and with D3 chose the arrangement, and but for magnetic metals and some other magnets set the film's thinning and inner displacements and each slab's far face, which DFT holds as they are. r²SCAN+rVV10 in our DFT code (PAW, 480 eV, dipole correction) relaxed up to 6 Å on each side of the interface, and the same atoms of each slab alone, for up to three pairs of endings. The values are those of the pair with the highest work of separation less the cost of its two cuts, which is the potential's less what the bare slabs gain in DFT.", "check_against_measurements": {"summary": "The works were compared with published values for 30 pairs. The 6 pairs of solid elements, whose values rest on estimated surface energies, were 0.27 J/m² off (root mean square), but the 24 of a metal on a carbide, nitride or boride, mostly measured as liquid drops and then raised by 28% (the median by which the solid metals' calculated surface energies exceed their liquids' measured surface tensions), were 1.3 J/m² too high on average, and their differences hardly beat predicting none (1.15 against 1.26 J/m²). The work functions of 41 faces, nearly all of elements, were 0.31 eV off, and 0.11 eV too low on average. Works between other compounds, and the distance, are unchecked. About a fifth of the library was added after this comparison: most of its magnets, ordered alloys and semimetals, every crystal of over 24 atoms, and those with Pr, Nd or a noble gas.", "properties": {"work of separation": {"bar": "missed, with an error in a change of 1.18 J/m², against a bar of 0.45 and 1.44 for predicting no change", "least_change_taken_as_resolved": "1.45 J/m²"}, "contact potential": {"bar": "missed, with an error in a change of 0.41 eV, against a bar of 0.30 and 0.82 for predicting no change", "least_change_taken_as_resolved": "0.45 eV"}}}, "warnings": ["Nothing tests how far the two crystals would react in time, or whether this interface could be grown. Other faces, endings or oxygen contents can give very different values."], "substrate": {"formula": "Pt6Si5", "space_group": "P2_1/m", "lattice_lengths_A": [6.174, 3.518, 15.455], "face": "(001)", "cells_in_the_ending": 1, "outer_planes_before_relaxing": "Pt, PtSi at 0.4 Å, Si at 1.7 Å, PtSi at 2.6 Å", "on_the_relaxed_bare_face": "each element's outermost atom lies at a depth of 0.0 Å for Pt and 0.1 Å for Si", "bare_work_function_eV": 5.19}, "film": {"formula": "Co2AlSi2", "space_group": "P-3m1", "lattice_lengths_A": [3.884, 3.884, 4.58], "face": "(11-20)", "cells_in_the_ending": 1, "outer_planes_before_relaxing": "Co₂AlSi₂, Co₂AlSi₂ at 1.9 Å", "on_the_relaxed_bare_face": "each element's outermost atom lies at a depth of 0.0 Å for Al, 0.2 Å for Co and 0.2 Å for Si", "note": "The lattice lengths are the unstrained crystal's, and the bare levels the strained film's.", "bare_work_function_eV": 4.97}, "fit": "4 cells of Co₂AlSi₂(11-20) on 6 of Pt₆Si₅(001), with [1-100] along [010], in 130.3 Å² and 252 atoms; the film is strained by +4.6% and +1.1% in the plane and −1.5% along its normal", "values": {"work_of_separation_J_per_m2": 3.25, "shortest_distance_across_A": 2.32, "contact_potential_eV": -0.22}, "standard_errors": {"work_of_separation_J_per_m2": 0.06, "contact_potential_eV": 0.01, "shortest_distance_across_A": 0.05}, "definitions": {"work_of_separation_J_per_m2": "The energy to part the interface into two relaxed slabs, with the film still strained.", "shortest_distance_across_A": "The shortest distance between an atom of the substrate and one of the film.", "contact_potential_eV": "The film's work function less the substrate's, on the bare faces that join.", "standard_errors": "Rough allowances for tied endings, a field in a slab, charge in r²SCAN's bands or a semimetal's gap on the k-mesh. They aren't statistical, and leave out the method's own error."}, "search": ["the learned potential PET-MAD, with D3's dispersion, relaxed 30 placings of 3 pairs of endings, and has a work of separation of 3.44 J/m² for this one", "Pt₆Si₅ ends, before relaxing and in one cell of its face, in Pt, PtSi at 0.4 Å, Si at 1.7 Å, PtSi at 2.6 Å", "Co₂AlSi₂ ends, before relaxing and in one cell of its face, in Co₂AlSi₂, Co₂AlSi₂ at 1.9 Å"], "other_endings": ["in the same DFT with Pt₆Si₅ ending in PtSi, Pt at 0.4 Å, Pt at 2.0 Å, PtSi at 2.3 Å, which ranks 0.07 J/m² behind: contact potential −0.23 eV and work of separation 3.36 J/m², with a bare work function of 5.21 eV for Pt₆Si₅ and Co–Si nearest across (its joined cell's furthest atom, of Si, moved 1.93 Å; less sure, for a rearranged joined cell and the start of a reaction or of mixing)", "in the same DFT with Pt₆Si₅ ending in Si, PtSi at 0.8 Å, Pt₂ at 2.5 Å, which ranks 0.38 J/m² behind: contact potential −0.06 eV and work of separation 2.97 J/m², with a bare work function of 5.03 eV for Pt₆Si₅ and Co–Si nearest across (its joined cell's furthest atom, of Pt, moved 1.30 Å; less sure, for a rearranged joined cell and a rearranged bare slab)", "another pair of endings ties with the first, in this ranking or in the potential's alone, so its values could have come first"], "bonding": "shortest distance across 2.32 Å (Co–Si, the film's atom first); contacts within 1.17 times their covalent radii and 0.7 Å of both atoms' shortest: Co–Si 4.6 per nm² at 2.32–2.70 Å, Si–Pt 7.7 per nm² at 2.36–2.69 Å, Co–Pt 9.2 per nm² at 2.45–3.01 Å, Al–Pt 6.1 per nm² at 2.47–2.84 Å, Si–Si 2.3 per nm² at 2.58–2.60 Å", "structure": {"cell_A": [[7.036, 0.0, 0.0], [0.0, 18.522, 0.0], [0.0, 0.0, 38.4]], "symbols": "Pt Si Pt Si Pt Si Pt Pt Si Si Pt Pt Si Si Pt Pt Si Pt Si Pt Si Pt Pt Si Pt Si Pt Si Pt Pt Si Si Pt Pt Si Si Pt Pt Si Pt Si Pt Si Pt Pt Si Pt Si Pt Si Pt Pt Si Si Pt Pt Si Si Pt Pt Si Pt Si Pt Si Pt Pt Si Pt Si Pt Si Pt Pt Si Si Pt Pt Si Si Pt Pt Si Pt Si Pt Si Pt Pt Si Pt Si Pt Si Pt Pt Si Si Pt Pt Si Si Pt Pt Si Pt Si Pt Si Pt Pt Si Pt Si Pt Si Pt Pt Si Si Pt Pt Si Si Pt Pt Si Pt Si Pt Si Pt Co Co Al Si Si Co Co Al Si Si Co Co Al Si Si Co Co Al Si Si Co Co Al Si Si Co Co Al Si Si Co Co Al Si Si Co Co Al Si Si Co Co Al Si Si Co Co Al Si Si Co Co Al Si Si Co Co Al Si Si Co Co Al Si Si Co Co Al Si Si Co Co Al Si Si Co Co Al Si Si Co Co Al Si Si Co Co Al Si Si Co Co Al Si Si Co Co Al Si Si Co Co Al Si Si Co Co Al Si Si Co Co Al Si Si Co Co Al Si Si", "substrate_atoms": 132, "positions_from_the_learned_potential_A": [[2.64, 4.61, 6.59], [2.64, 0.79, 6.71], [0.88, 2.35, 6.76], [0.88, 4.36, 8.13], [2.64, 5.98, 9.05], [0.88, 1.57, 8.96], [0.88, 4.26, 10.56], [2.64, 1.98, 10.64], [2.64, 5.73, 11.49], [0.88, 2.62, 12.34], [0.88, 4.96, 13.31], [2.64, 1.22, 13.36], [2.64, 3.55, 14.32], [0.88, 0.45, 15.18], [0.84, 4.2, 16.03], [2.62, 1.94, 16.11], [2.67, 4.38, 17.68], [0.9, 0.22, 17.69], [2.61, 1.75, 18.62], [2.88, 3.67, 19.97], [0.95, 5.04, 20.03], [0.67, 1.38, 20.21], [2.64, 10.79, 6.59], [2.64, 6.96, 6.71], [0.88, 8.52, 6.76], [0.88, 10.53, 8.13], [2.64, 12.15, 9.05], [0.88, 7.75, 8.96], [0.88, 10.44, 10.56], [2.64, 8.16, 10.64], [2.64, 11.9, 11.49], [0.88, 8.8, 12.34], [0.88, 11.13, 13.31], [2.64, 7.39, 13.36], [2.64, 9.72, 14.32], [0.88, 6.62, 15.18], [0.82, 10.42, 16.04], [2.65, 8.14, 16.09], [2.65, 10.55, 17.63], [1.0, 6.32, 17.64], [2.64, 7.99, 18.52], [2.59, 9.92, 20.01], [1.03, 11.71, 20.09], [0.89, 7.39, 20.12], [2.64, 16.96, 6.59], [2.64, 13.14, 6.71], [0.88, 14.69, 6.76], [0.88, 16.71, 8.13], [2.64, 18.33, 9.05], [0.88, 13.92, 8.96], [0.88, 16.61, 10.56], [2.64, 14.33, 10.64], [2.64, 18.07, 11.49], [0.88, 14.97, 12.34], [0.88, 17.3, 13.31], [2.64, 13.57, 13.36], [2.64, 15.9, 14.32], [0.88, 12.8, 15.18], [0.77, 16.59, 16.03], [2.65, 14.3, 16.11], [2.59, 16.69, 17.58], [0.98, 12.57, 17.69], [2.63, 14.09, 18.61], [2.47, 16.06, 19.9], [0.67, 17.56, 19.86], [0.59, 13.98, 20.14], [6.16, 4.61, 6.59], [6.16, 0.79, 6.71], [4.4, 2.35, 6.76], [4.4, 4.36, 8.13], [6.15, 5.98, 9.05], [4.4, 1.57, 8.96], [4.4, 4.26, 10.56], [6.16, 1.98, 10.64], [6.16, 5.73, 11.49], [4.4, 2.62, 12.34], [4.4, 4.96, 13.31], [6.16, 1.22, 13.36], [6.16, 3.55, 14.32], [4.4, 0.45, 15.18], [4.43, 4.25, 16.02], [6.14, 1.88, 16.05], [6.16, 4.68, 17.68], [4.26, 0.21, 17.66], [6.11, 1.83, 18.4], [6.06, 3.78, 19.86], [4.47, 5.52, 20.18], [4.56, 1.35, 20.18], [6.16, 10.79, 6.59], [6.16, 6.96, 6.71], [4.4, 8.52, 6.76], [4.4, 10.53, 8.13], [6.15, 12.15, 9.05], [4.4, 7.75, 8.96], [4.4, 10.44, 10.56], [6.16, 8.16, 10.64], [6.16, 11.9, 11.49], [4.4, 8.8, 12.34], [4.4, 11.13, 13.31], [6.16, 7.39, 13.36], [6.16, 9.72, 14.32], [4.4, 6.62, 15.18], [4.51, 10.39, 16.06], [6.19, 8.04, 16.07], [6.22, 10.83, 17.77], [4.33, 6.4, 17.68], [6.27, 7.95, 18.43], [6.52, 9.92, 19.94], [4.56, 11.25, 19.91], [4.56, 7.86, 20.05], [6.16, 16.96, 6.59], [6.16, 13.14, 6.71], [4.4, 14.69, 6.76], [4.4, 16.71, 8.13], [6.15, 18.33, 9.05], [4.4, 13.92, 8.96], [4.4, 16.61, 10.56], [6.16, 14.33, 10.64], [6.16, 18.07, 11.49], [4.4, 14.97, 12.34], [4.4, 17.3, 13.31], [6.16, 13.57, 13.36], [6.16, 15.9, 14.32], [4.4, 12.8, 15.18], [4.44, 16.58, 16.02], [6.15, 14.21, 16.04], [6.1, 17.04, 17.69], [4.33, 12.5, 17.7], [6.09, 14.13, 18.37], [5.86, 16.06, 19.82], [4.19, 17.61, 19.96], [4.51, 13.63, 20.23], [0.19, 11.58, 31.63], [4.9, 8.38, 31.63], [2.54, 7.66, 31.81], [0.09, 9.29, 31.62], [5.0, 10.67, 31.61], [3.71, 11.53, 29.77], [1.38, 8.42, 29.77], [6.06, 7.66, 29.76], [3.7, 9.26, 29.84], [1.39, 10.7, 29.84], [0.21, 11.54, 27.87], [4.88, 8.4, 27.86], [2.54, 7.66, 27.87], [0.2, 9.27, 27.88], [4.89, 10.68, 27.88], [3.74, 11.53, 25.97], [1.36, 8.4, 25.97], [6.06, 7.65, 25.97], [3.73, 9.27, 25.96], [1.37, 10.68, 25.97], [0.16, 11.55, 24.07], [4.93, 8.41, 24.03], [2.56, 7.68, 24.1], [0.19, 9.27, 24.09], [4.95, 10.7, 23.97], [3.73, 11.54, 22.03], [1.44, 8.52, 22.26], [6.12, 7.78, 22.02], [3.71, 9.19, 22.23], [1.46, 10.68, 22.39], [0.19, 16.21, 31.63], [4.9, 13.01, 31.63], [2.54, 12.29, 31.81], [0.09, 13.92, 31.62], [5.0, 15.3, 31.61], [3.71, 16.16, 29.77], [1.38, 13.05, 29.77], [6.06, 12.29, 29.76], [3.7, 13.89, 29.84], [1.39, 15.33, 29.84], [0.21, 16.18, 27.87], [4.88, 13.03, 27.86], [2.54, 12.29, 27.87], [0.2, 13.9, 27.88], [4.89, 15.31, 27.88], [3.75, 16.17, 25.94], [1.37, 13.04, 25.97], [6.06, 12.3, 25.97], [3.73, 13.9, 25.96], [1.4, 15.31, 25.95], [0.25, 16.16, 23.98], [4.91, 13.02, 24.03], [2.61, 12.27, 24.12], [0.2, 13.88, 24.06], [4.96, 15.33, 24.01], [3.82, 16.24, 22.1], [1.45, 12.92, 22.29], [6.11, 12.42, 21.92], [3.58, 13.95, 22.38], [1.41, 15.24, 22.16], [0.19, 2.32, 31.63], [4.9, 17.64, 31.63], [2.54, 16.92, 31.81], [0.09, 0.03, 31.62], [5.0, 1.41, 31.61], [3.71, 2.27, 29.77], [1.38, 17.68, 29.77], [6.06, 16.92, 29.76], [3.7, 18.52, 29.84], [1.39, 1.44, 29.84], [0.21, 2.28, 27.87], [4.88, 17.66, 27.86], [2.54, 16.92, 27.87], [0.2, 0.01, 27.88], [4.89, 1.42, 27.88], [3.71, 2.27, 25.99], [1.38, 17.66, 25.93], [6.08, 16.91, 25.95], [3.7, 18.52, 25.97], [1.37, 1.42, 25.99], [0.16, 2.28, 24.07], [4.93, 17.68, 24.01], [2.58, 16.88, 24.01], [0.19, 18.51, 24.06], [4.86, 1.43, 24.13], [3.61, 2.33, 22.33], [1.44, 17.69, 22.05], [6.14, 17.01, 22.08], [3.68, 0.08, 22.27], [1.51, 1.42, 22.43], [0.19, 6.95, 31.63], [4.9, 3.75, 31.63], [2.54, 3.03, 31.81], [0.09, 4.66, 31.62], [5.0, 6.04, 31.61], [3.71, 6.9, 29.77], [1.38, 3.79, 29.77], [6.06, 3.03, 29.76], [3.7, 4.62, 29.84], [1.39, 6.07, 29.84], [0.21, 6.91, 27.87], [4.88, 3.77, 27.86], [2.54, 3.03, 27.87], [0.2, 4.64, 27.88], [4.89, 6.05, 27.88], [3.74, 6.93, 25.97], [1.33, 3.79, 25.99], [6.04, 3.06, 25.98], [3.7, 4.65, 25.98], [1.37, 6.06, 25.95], [0.18, 6.92, 24.02], [4.86, 3.79, 24.07], [2.46, 3.1, 24.13], [0.08, 4.63, 23.99], [4.91, 6.06, 24.05], [3.7, 6.8, 22.25], [1.23, 3.8, 22.09], [5.98, 2.68, 22.08], [3.51, 4.61, 22.33], [1.45, 6.1, 22.3]], "relaxed_positions_A": [[2.64, 4.61, 6.59], [2.64, 0.79, 6.71], [0.88, 2.35, 6.76], [0.88, 4.36, 8.13], [2.64, 5.98, 9.05], [0.88, 1.57, 8.96], [0.88, 4.26, 10.56], [2.64, 1.98, 10.64], [2.64, 5.73, 11.49], [0.88, 2.62, 12.34], [0.88, 4.96, 13.31], [2.64, 1.22, 13.36], [2.64, 3.55, 14.32], [0.88, 0.45, 15.18], [0.8, 4.19, 16.03], [2.62, 1.95, 16.11], [2.67, 4.37, 17.63], [0.9, 0.25, 17.68], [2.61, 1.77, 18.59], [2.85, 3.68, 19.96], [0.94, 5.07, 19.98], [0.68, 1.41, 20.22], [2.64, 10.79, 6.59], [2.64, 6.96, 6.71], [0.88, 8.52, 6.76], [0.88, 10.53, 8.13], [2.64, 12.15, 9.05], [0.88, 7.75, 8.96], [0.88, 10.44, 10.56], [2.64, 8.16, 10.64], [2.64, 11.9, 11.49], [0.88, 8.8, 12.34], [0.88, 11.13, 13.31], [2.64, 7.39, 13.36], [2.64, 9.72, 14.32], [0.88, 6.62, 15.18], [0.84, 10.4, 16.04], [2.65, 8.12, 16.09], [2.64, 10.6, 17.64], [1.0, 6.34, 17.65], [2.63, 8.01, 18.51], [2.58, 9.92, 20.04], [0.98, 11.69, 20.02], [0.9, 7.39, 20.16], [2.64, 16.96, 6.59], [2.64, 13.14, 6.71], [0.88, 14.69, 6.76], [0.88, 16.71, 8.13], [2.64, 18.33, 9.05], [0.88, 13.92, 8.96], [0.88, 16.61, 10.56], [2.64, 14.33, 10.64], [2.64, 18.07, 11.49], [0.88, 14.97, 12.34], [0.88, 17.3, 13.31], [2.64, 13.57, 13.36], [2.64, 15.9, 14.32], [0.88, 12.8, 15.18], [0.78, 16.59, 16.03], [2.64, 14.29, 16.11], [2.6, 16.71, 17.57], [0.94, 12.59, 17.68], [2.61, 14.13, 18.58], [2.44, 16.08, 19.91], [0.66, 17.59, 19.86], [0.6, 13.98, 20.15], [6.16, 4.61, 6.59], [6.16, 0.79, 6.71], [4.4, 2.35, 6.76], [4.4, 4.36, 8.13], [6.15, 5.98, 9.05], [4.4, 1.57, 8.96], [4.4, 4.26, 10.56], [6.16, 1.98, 10.64], [6.16, 5.73, 11.49], [4.4, 2.62, 12.34], [4.4, 4.96, 13.31], [6.16, 1.22, 13.36], [6.16, 3.55, 14.32], [4.4, 0.45, 15.18], [4.45, 4.24, 16.03], [6.13, 1.87, 16.05], [6.15, 4.7, 17.68], [4.27, 0.22, 17.65], [6.11, 1.83, 18.39], [6.09, 3.77, 19.86], [4.45, 5.48, 20.03], [4.55, 1.37, 20.16], [6.16, 10.79, 6.59], [6.16, 6.96, 6.71], [4.4, 8.52, 6.76], [4.4, 10.53, 8.13], [6.15, 12.15, 9.05], [4.4, 7.75, 8.96], [4.4, 10.44, 10.56], [6.16, 8.16, 10.64], [6.16, 11.9, 11.49], [4.4, 8.8, 12.34], [4.4, 11.13, 13.31], [6.16, 7.39, 13.36], [6.16, 9.72, 14.32], [4.4, 6.62, 15.18], [4.48, 10.38, 16.05], [6.18, 8.05, 16.08], [6.19, 10.82, 17.71], [4.34, 6.44, 17.68], [6.26, 7.93, 18.43], [6.45, 9.92, 19.9], [4.53, 11.29, 19.87], [4.55, 7.84, 20.09], [6.16, 16.96, 6.59], [6.16, 13.14, 6.71], [4.4, 14.69, 6.76], [4.4, 16.71, 8.13], [6.15, 18.33, 9.05], [4.4, 13.92, 8.96], [4.4, 16.61, 10.56], [6.16, 14.33, 10.64], [6.16, 18.07, 11.49], [4.4, 14.97, 12.34], [4.4, 17.3, 13.31], [6.16, 13.57, 13.36], [6.16, 15.9, 14.32], [4.4, 12.8, 15.18], [4.45, 16.56, 16.02], [6.15, 14.21, 16.05], [6.11, 17.06, 17.67], [4.32, 12.53, 17.69], [6.08, 14.15, 18.37], [5.87, 16.07, 19.81], [4.18, 17.61, 19.93], [4.49, 13.64, 20.23], [0.21, 11.59, 31.66], [4.93, 8.39, 31.66], [2.57, 7.67, 31.83], [0.11, 9.3, 31.64], [5.02, 10.68, 31.63], [3.73, 11.54, 29.79], [1.4, 8.43, 29.79], [6.08, 7.67, 29.78], [3.72, 9.27, 29.86], [1.41, 10.71, 29.86], [0.23, 11.56, 27.89], [4.9, 8.41, 27.89], [2.57, 7.67, 27.9], [0.22, 9.28, 27.9], [4.91, 10.69, 27.91], [3.77, 11.55, 25.99], [1.37, 8.41, 26.0], [6.08, 7.66, 25.99], [3.74, 9.29, 25.98], [1.41, 10.68, 25.99], [0.2, 11.56, 24.06], [4.94, 8.42, 24.04], [2.57, 7.7, 24.11], [0.2, 9.29, 24.11], [4.97, 10.7, 24.01], [3.78, 11.53, 22.05], [1.46, 8.54, 22.25], [6.13, 7.76, 22.04], [3.75, 9.21, 22.24], [1.49, 10.71, 22.37], [0.21, 16.22, 31.66], [4.93, 13.02, 31.66], [2.57, 12.3, 31.83], [0.11, 13.93, 31.64], [5.02, 15.31, 31.63], [3.73, 16.18, 29.79], [1.4, 13.06, 29.79], [6.08, 12.31, 29.78], [3.72, 13.9, 29.86], [1.41, 15.34, 29.86], [0.23, 16.19, 27.89], [4.9, 13.05, 27.89], [2.57, 12.3, 27.9], [0.22, 13.91, 27.9], [4.91, 15.32, 27.91], [3.77, 16.18, 25.96], [1.4, 13.04, 25.98], [6.09, 12.3, 25.99], [3.75, 13.91, 25.98], [1.43, 15.31, 25.97], [0.27, 16.17, 24.01], [4.97, 13.03, 24.02], [2.65, 12.26, 24.12], [0.24, 13.9, 24.07], [4.99, 15.34, 24.04], [3.84, 16.27, 22.1], [1.5, 12.96, 22.29], [6.14, 12.43, 21.91], [3.63, 13.98, 22.4], [1.43, 15.26, 22.15], [0.21, 2.33, 31.66], [4.93, 17.65, 31.66], [2.57, 16.93, 31.83], [0.11, 0.04, 31.64], [5.02, 1.42, 31.63], [3.73, 2.28, 29.79], [1.4, 17.69, 29.79], [6.08, 16.94, 29.78], [3.72, 18.53, 29.86], [1.41, 1.45, 29.86], [0.23, 2.3, 27.89], [4.9, 17.68, 27.89], [2.57, 16.94, 27.9], [0.22, 0.02, 27.9], [4.91, 1.43, 27.91], [3.73, 2.3, 26.0], [1.4, 17.67, 25.95], [6.1, 16.92, 25.96], [3.71, 18.54, 25.98], [1.4, 1.42, 26.0], [0.18, 2.29, 24.08], [4.94, 17.69, 24.03], [2.6, 16.89, 24.02], [0.21, 18.52, 24.07], [4.89, 1.44, 24.14], [3.64, 2.32, 22.34], [1.45, 17.68, 22.05], [6.16, 16.99, 22.11], [3.7, 0.08, 22.27], [1.52, 1.41, 22.43], [0.21, 6.96, 31.66], [4.93, 3.76, 31.66], [2.57, 3.04, 31.83], [0.11, 4.67, 31.64], [5.02, 6.05, 31.63], [3.73, 6.91, 29.79], [1.4, 3.8, 29.79], [6.08, 3.04, 29.78], [3.72, 4.64, 29.86], [1.41, 6.08, 29.86], [0.23, 6.93, 27.89], [4.9, 3.78, 27.89], [2.57, 3.04, 27.9], [0.22, 4.65, 27.9], [4.91, 6.06, 27.91], [3.76, 6.94, 25.99], [1.35, 3.8, 26.0], [6.06, 3.06, 25.99], [3.73, 4.67, 25.99], [1.39, 6.06, 25.97], [0.2, 6.94, 24.02], [4.89, 3.8, 24.07], [2.47, 3.12, 24.13], [0.12, 4.64, 24.02], [4.91, 6.06, 24.07], [3.67, 6.8, 22.25], [1.25, 3.8, 22.07], [6.01, 2.71, 22.08], [3.56, 4.6, 22.29], [1.45, 6.08, 22.33]], "largest_force_eV_per_A": 0.043}, "run_times": ["structure search with the learned potential PET-MAD and D3 (252 atoms): 746 s on 16 vCPUs (AMD EPYC).", "r²SCAN+rVV10 relaxation of a slab in our DFT code, 7 runs (120 to 252 atoms): 95 to 1,606 s each on 16 vCPUs (AMD EPYC, Intel Xeon).", "r²SCAN+rVV10 single point of a slab in our DFT code, 3 runs (252 atoms): 343 to 482 s each on 60 vCPUs (AMD EPYC, Intel Xeon).", "r²SCAN+rVV10 single point of a slab in our DFT code, 4 runs (120 to 132 atoms): 139 to 258 s each on 16 vCPUs (AMD EPYC)."]}